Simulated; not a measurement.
{"formula": "CaIn2Bi2", "space_group": "I4/mmm", "property": "Bader charges", "method": {"name": "r²SCAN+rVV10, with Bader's analysis of the density", "program": "our DFT code", "known_error": "In our tests on over 100 crystals, our DFT code's and VASP's mean charges of an element differed by 0.01 e in the median, and by about 0.3 e at most, in perchlorates, where our DFT code's match a calculation with all the electrons."}, "notes": ["A Bader charge is not an oxidation state: in a salt it's usually smaller, and in an alloy it also counts how the atoms share the space.", "Our own script averages the atoms' charges, and gives any maximum of the density on a bond between two like atoms of a non-metal or metalloid to those atoms.", "Electrons between the atoms, as in an electride, count as an atom's unless the density has a maximum there.", "The values leave out spin–orbit coupling."], "caution": "The crystal's structure or ground state is in some doubt; see the notes after the results.", "structure": {"cell": {"a": 4.281, "c": 16.826}, "sites": [["Ca", "2a", 0, 0, 0], ["In", "4d", 0, 0.5, 0.25], ["Bi", "4e", 0, 0, 0.409]], "relaxed_in": "r²SCAN+rVV10", "starting_structure": "a calculated one from the Alexandria database"}, "values": {"mean_charges_e": {"Ca": 1.39, "In": 0.13, "Bi": -0.83}, "mean_basin_volumes_Å3": {"Ca": 16.1, "In": 27.2, "Bi": 41.9}}, "ground_state": {"method": "r²SCAN+rVV10", "program": "our DFT code", "energy_above_hull_meV_per_atom": 134, "magnetic_order": "none"}, "notes_on_the_results": {"notes": ["The remaining notes are on the crystal's structure and ground state.", "Another structure of this formula, one built by analogy with a form of CaIn₂P₂, in space group P6_3/mmc, lies 131 meV per atom below the crystal."]}, "run_times": {"this_property": ["Our DFT code, r²SCAN+rVV10 single point with Bader charges (5 atoms, 576 k-points): 8 s on 4 vCPUs (AMD EPYC)."]}}